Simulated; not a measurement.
{"formula": "NaGeSe2", "space_group": "P2/m", "property": "relaxed structure and formation energy", "method": {"name": "r²SCAN+rVV10", "program": "dft"}, "notes": ["A learned potential took the relaxation's first steps, and DFT finished it. No distortion of lower symmetry was looked for, except any that an order of spins or orbitals brings, so the crystal may be unstable against one.", "The hull is built from a list of measured and predicted phases of these elements, in the same method. Most of those were relaxed by a learned potential and then loosely by DFT, which in a few left the potential's cell as it was.", "A label such as Na1 counts that element's sites, in the structure's order.", "The formation energy is relative to bcc Na, diamond Ge and trigonal Se."], "caution": "Some of these results are doubtful; see the notes after them.", "structure": {"cell": {"a": 6.935, "b": 3.798, "c": 8.382, "beta": 109.93}, "sites": [["Na", "1a", 0, 0, 0], ["Na", "1g", 0.5, 0, 0.5], ["Ge", "2n", 0.0401, 0.5, 0.6536], ["Se", "2m", 0.2713, 0, 0.7632], ["Se", "2n", 0.236, 0.5, 0.2563]], "relaxed_in": "r²SCAN+rVV10", "before_relaxation": {"source": "a calculated one from the Alexandria database", "space_group": "P2/m", "cell": {"a": 7.146, "b": 3.858, "c": 8.681, "beta": 110.61}, "sites": [["Na", "1a", 0, 0, 0], ["Na", "1g", 0.5, 0, 0.5], ["Ge", "2n", 0.0399, 0.5, 0.6512], ["Se", "2m", 0.2678, 0, 0.7588], ["Se", "2n", 0.2296, 0.5, 0.2596]]}}, "values": {"formation_energy_eV_per_atom": -0.74, "energy_above_hull_meV_per_atom": 10, "cohesive_energy_eV_per_atom": 3.39, "band_gap_eV": 0.56, "gap_is_direct": false, "least_direct_gap_eV": 0.57, "density_g_per_cm3": 4.06, "volume_Å3_per_atom": 25.94, "magnetic_order": "none", "dimensions_of_bonding": 3, "is_polar": false, "nearest_neighbours_Å": {"Ge–Se": 2.29, "Na–Se": 2.92}, "neighbours": {"Na1": "6 Se (4 at 2.92 and 2 at 3.17 Å) [NaSe₆ octahedron, angles 81 to 99°]", "Na2": "6 Se (4 at 2.93 and 2 at 3.13 Å) [NaSe₆ octahedron, angles 81 to 99°]", "Ge": "3 Se (1 at 2.29 and 2 at 2.45 Å) and 1 Ge at 2.44 Å [GeSe₃, with angles of 101 and 113°]", "Se1": "2 Ge at 2.45 Å (101° apart) and 2 Na at 3.13 and 3.17 Å", "Se2": "1 Ge at 2.29 Å and 4 Na (2 at 2.92 and 2 at 2.93 Å)"}, "shortest_distances_of_other_pairs_Å": {"Na–Ge": 3.56, "Na–Na": 3.8}, "lowest_mixture_of_other_formulas": [{"formula": "Na4Ge2Se5", "space_group": "P-1", "share_of_atoms": 0.458, "formation_energy_eV_per_atom": -0.953, "structure_is_from": "the Materials Project"}, {"formula": "Na2Ge2Se5", "space_group": "Pna2_1", "share_of_atoms": 0.375, "formation_energy_eV_per_atom": -0.707, "structure_is_from": "the Materials Project"}, {"formula": "GeSe", "space_group": "R-3m", "share_of_atoms": 0.167, "formation_energy_eV_per_atom": -0.242, "structure_is_from": "Alexandria"}], "energy_above_that_mixture_meV_per_atom": 3}, "notes_on_the_results": {"notes": ["With a gap as narrow as this crystal's, r²SCAN+rVV10 can put the wrong valley lowest, as it does in Ge.", "Through its 6 Se, Na1 shares edges with 4 Na and 4 Ge, and corners with 6 Na (Na–Se–Na 175°). Through its 6 Se, Na2 shares edges with 4 Na, and corners with 6 Na (Na–Se–Na 175°) and 8 Ge. Through its 3 Se, Ge shares edges with 2 Na, and corners with 4 Na and 2 Ge (Ge–Se–Ge 101°).", "The crystal lies 10 meV per atom above another structure of this formula, one built by analogy with a form of LiGeSe₂, in space group P-1. That structure has a formation energy of −0.750 eV per atom and 26.6 Å³ per atom, and is listed with 24 atoms in its primitive cell. On its own mesh of k-points, that structure's gap is 1.5 eV in r²SCAN+rVV10.", "The GeSe in the mixture lies 29 meV per atom below a measured form, which is in space group Pnma (COD 1528768).", "No moments survive from a start with parallel spins.", "The band gap is indirect, from Γ to the zone-boundary point k = (0, 0, 0.5). The least direct gap lies at the zone-boundary point k = (0, 0, 0.5). Here k is in the reciprocal axes of the conventional cell.", "At its size, the gap in r²SCAN+rVV10 is typically 20 to 40% too narrow, by our tests, and can be under half the real one."], "on_the_method": {"known_error": "On compounds with a large volume per atom in our tests, it missed measured formation enthalpies by 0.06 eV per atom and volumes by 1.7% on average. Its competing phases and elements may have used any of our builds. Put on one zero, their energies agreed within 0.13 meV per atom in nine of ten, but about one magnetic run in fifty ended in another state."}}, "run_times": {"relaxation_and_ground_state": ["The learned potential PET-MAD, first guess at the structure, which DFT may not use (8 atoms): 9 s on 4 vCPUs (AMD EPYC).", "r²SCAN+rVV10 single point, 2 runs (8 atoms): 14 s (50 k-points, spin-polarised) and 20 s (192 k-points) on 4 vCPUs (Intel Xeon).", "r²SCAN+rVV10 relaxation (8 atoms, 96 k-points, 8 steps): 14 s on 16 vCPUs (Intel Xeon).", "r²SCAN+rVV10 single point with band energies (8 atoms, 120 k-points, bands at 192 k-points): 12 s on 16 vCPUs (Intel Xeon).", "r²SCAN+rVV10 single point with band energies (8 atoms, 120 k-points, bands at 21 k-points): 16 s on 4 vCPUs (Intel Xeon).", "Together these used 11 vCPU-minutes."]}}